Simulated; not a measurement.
{"formula": "AlPSe2S2", "space_group": "P1", "property": "spin–orbit splittings at the band edges", "method": {"name": "r²SCAN with spin–orbit coupling", "program": "dft", "known_error": "In our tests on 11 semiconductors with no atom heavier than tellurium, r²SCAN's split-off energies were typically 5% under the measured ones (in Carrier and Wei, arXiv:cond-mat/0403409), while its gaps are usually too narrow, and its spin splittings have had only one test against measurement (Sakano et al., arXiv:1205.3005)."}, "notes": ["The bands, and so the gap, were made self-consistent with spin–orbit coupling, with no atom moved.", "Coordinates of k are in the reciprocal axes of the conventional cell.", "The remaining notes are on the crystal's structure and ground state.", "The gap in r²SCAN+rVV10 is typically 20 to 30% too narrow, by our tests."], "values": {"r²SCAN_gap_without_the_coupling_eV": 1.96, "r²SCAN_gap_with_the_coupling_eV": 1.96, "valence_top_at": "near k = (0.47, −0.52, 0.02)", "conduction_bottom_at": "zone-boundary point k = (0, 0, 0.5)", "valence_spin_splitting_meV": 10, "valence_spin_splitting_coefficient_α_eV_Å": 0.13, "conduction_spin_splitting_meV": 0, "conduction_spin_splitting_coefficient_α_eV_Å": "under 0.05"}, "structure": {"cell": {"a": 5.668, "b": 5.675, "c": 5.921, "alpha": 117.32, "beta": 117.57, "gamma": 90.34}, "sites": [["Al", "1a", 0, 0, 0], ["P", "1a", 0.2356, 0.759, 0.4996], ["Se", "1a", 0.3574, 0.4114, 0.2444], ["Se", "1a", 0.5937, 0.1232, 0.7558], ["S", "1a", 0.1418, 0.6549, 0.7442], ["S", "1a", 0.8985, 0.8562, 0.2539]], "relaxed_in": "r²SCAN+rVV10", "starting_structure": "a calculated one from the Open Quantum Materials Database"}, "ground_state": {"method": "r²SCAN+rVV10", "program": "dft", "energy_above_hull_meV_per_atom": 13, "magnetic_order": "none"}, "notes_on_the_results": {"notes": ["Without the coupling, neither edge is a threefold level that lies clear of the other bands, so no split-off energy is given.", "Spins at the valence edge: the band's two branches lie 9.7 meV apart. The edge lies 0.042 Å⁻¹ from the zone-boundary point k = (0.5, −0.5, 0), where time reversal makes them meet, and 2.0 meV higher than the band there. Near that point they part by 2αk, with a linear coefficient α of 0.13 eV Å along [3 2 −2], 0.06 along [3 −1 2], and next to nothing at right angles to both. The spins mix Rashba's pattern with Dresselhaus's. Their component along any one axis makes up at most 83% of their squared length, with each direction of k weighted by its splitting squared. Rashba's pattern makes up 21% of the spins' squared length, with the same weights.", "Spins at the conduction edge: the band's two branches lie within 1 meV of each other. Near the zone-boundary point k = (0, 0, 0.5) they have no splitting that is linear in k, or one with a coefficient under 0.05 eV Å. The fit gives about 0.045, which is too small to be resolved here."]}, "run_times": {"this_property": ["r²SCAN single point, 2 runs (6 atoms): 9 s (4×4×4 k-mesh) and 25 s (294 k-points) on 4 vCPUs (AMD EPYC).", "r²SCAN single point with band energies (6 atoms, 4×4×4 k-mesh, bands at 246 k-points): 7 s on 16 vCPUs (AMD EPYC).", "r²SCAN single point with band energies, 2 runs (6 atoms, 4×4×4 k-mesh): 10 s (bands at 44 k-points) and 11 s (bands at 30 k-points) on 4 vCPUs (AMD EPYC).", "r²SCAN+SOC single point with band energies (6 atoms, 4×4×4 k-mesh, with a search for the band edges over many further k-points): 21 s on 16 vCPUs (AMD EPYC).", "Together these used 11 vCPU-minutes."]}}